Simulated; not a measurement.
{"formula": "ZrAgAu", "space_group": "P2_1/m", "property": "plasma frequency and Fermi velocity", "method": {"name": "r²SCAN", "program": "The DFT code and BoltzTraP2 26.3.1", "known_error": "In our tests on 28 metals, its plasma frequencies missed the measured ones by 13% in the median and were mostly too high, most of all in the magnets Fe and FeSn, at 1.7 and 2.6 times the measured."}, "notes": ["BoltzTraP2 interpolated the bands from 261 irreducible k-points. The sums over the Fermi surface are at 300 K, without spin–orbit coupling. The plasma frequency is Drude's, unscreened. All electrons are taken to have one mean free path λ, which isn't calculated. Correlations that make electrons heavier are left out.", "These are the figures of the magnetic order that is given, and can change much with that order.", "The remaining notes are on the crystal's structure and ground state.", "r²SCAN can give a metal moments that are too large, or that the real one lacks, and can choose the wrong order."], "caution": "The crystal's structure or ground state is in some doubt; see the notes after the results.", "structure": {"cell": {"a": 5.077, "b": 4.99, "c": 5.082, "beta": 119.09}, "sites": [["Zr", "2e", 0.02, 0.25, 0.2246], ["Ag", "2e", 0.3551, 0.25, 0.8819], ["Au", "2e", 0.6786, 0.25, 0.5409]], "relaxed_in": "r²SCAN", "starting_structure": "a calculated one from the Alexandria database"}, "values": {"plasma_frequency_eV": 2.59, "rms_fermi_velocity_1e5_m_per_s": 4.11, "resistivity_times_mean_free_path_1e-16_ohm_m2": 32.1, "lowest_plasma_frequency_eV": 1.35, "highest_plasma_frequency_eV": 3.68, "resistivity_times_mean_free_path_along_best_axis_1e-16_ohm_m2": 16.5, "resistivity_times_mean_free_path_along_worst_axis_1e-16_ohm_m2": 103}, "ground_state": {"method": "r²SCAN", "program": "dft", "energy_above_hull_meV_per_atom": 26, "magnetic_order": "antiferromagnetic", "kind_of_order_is_decided_in_this_method": false}, "notes_on_the_results": {"notes": ["The plasma frequency is 3.68 eV along b, 2.20 at 18° from the normal to the ab plane and 1.35 at 18° from a, with a root mean square of 2.59. On their own k-mesh, these sums have 0.29 states per eV and atom at the Fermi level.", "The resistivity times λ is 16.5 × 10⁻¹⁶ Ω m² along b, 42.8 at 7° from [101] and 103 at 7° from [10−1], with a harmonic mean of 32.1.", "The remaining notes are on the crystal's structure and ground state.", "The magnetic order is undecided, since the lowest states are too close to rank with confidence."]}, "run_times": {"this_property": ["r²SCAN single point with band energies, 3 runs (12 atoms, 400 k-points, spin-polarised): from 24 s (bands at 261 k-points) to 54 s (bands at 320 k-points) on 16 vCPUs, summing to 2.0 min.", "BoltzTraP2, band interpolation and Boltzmann transport, 2 runs (12 atoms, 12 bands): 3 s (102 irreducible k-points) and 3 s (261 irreducible k-points) on 4 vCPUs (Intel Xeon).", "Together these used 33 vCPU-minutes."]}}